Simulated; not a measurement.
{"formula": "La3Sb2P", "space_group": "Fddd", "property": "Bader charges", "method": {"name": "r²SCAN+rVV10, with Bader's analysis of the density", "program": "our DFT code", "known_error": "In our tests on over 100 crystals, our DFT code's and VASP's mean charges of an element differed by 0.01 e in the median, and by about 0.3 e at most, in perchlorates, where our DFT code's match a calculation with all the electrons."}, "notes": ["A Bader charge is not an oxidation state: in a salt it's usually smaller, and in an alloy it also counts how the atoms share the space.", "Our own script averages the atoms' charges, and gives any maximum of the density on a bond between two like atoms of a non-metal or metalloid to those atoms.", "Electrons between the atoms, as in an electride, count as an atom's unless the density has a maximum there.", "The values leave out spin–orbit coupling."], "structure": {"origin_choice": 2, "cell": {"a": 9.021, "b": 12.749, "c": 26.958}, "sites": [["La", "16e", 0.3581, 0.125, 0.125], ["La", "32h", 0.1177, 0.3679, 0.2116], ["Sb", "16g", 0.125, 0.125, 0.3765], ["Sb", "16g", 0.125, 0.125, 0.5437], ["P", "16g", 0.125, 0.125, 0.0415]], "relaxed_in": "r²SCAN+rVV10", "starting_structure": "a calculated one from the Alexandria database"}, "values": {"mean_charges_e": {"La": 1.63, "Sb": -1.57, "P": -1.76}, "mean_basin_volumes_Å3": {"La": 23.8, "Sb": 43.5, "P": 35.4}}, "ground_state": {"method": "r²SCAN+rVV10", "program": "our DFT code", "energy_above_hull_meV_per_atom": 32, "magnetic_order": "none"}, "run_times": {"this_property": ["Our DFT code, r²SCAN+rVV10 single point with Bader charges (24 atoms, 135 k-points): 68 s on 16 vCPUs (Intel Xeon)."]}}